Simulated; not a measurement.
{"molecule": "SnH2Et2", "what": "The cross section and rate for the ionisation of diethyldihydridotin by electrons, with its polarisability, in the gas", "formula": "C4H12Sn", "ligands": {"Et": "ethyl"}, "about": "Each species is calculated as one molecule in vacuum, in its lowest form found. Molecules are chosen to fill series, and some have never been made.", "series": ["The ions of MH2Et2, in the gas", "The ions of SnH2X2, in the gas", "The ions of SnHₙEt2, in the gas", "The ions of SnH₄₋ₙEtₙ, in the gas", "The ions of SnH2Etₙ, in the gas"], "method": {"structure": "The lowest form found of the neutral, a singlet, from starts that the learned potential OrbMol-v2 proposed. It was relaxed in ωB97X-D3(BJ), in PySCF.", "cross_section": "The binary-encounter-Bethe (BEB) model of Kim and Rudd (Phys. Rev. A 50, 3954), a formula with no fitted constant, on the binding and kinetic energies of Hartree–Fock orbitals from PySCF 2.15.1. Those are in def2-TZVP. The level with the largest share (96%) of the orbital that ωB97X-D3(BJ)'s ion lacks is moved to ωB97M-V's vertical ionisation energy, as is any that lies above that, and the others keep Hartree–Fock's energies, which are often too deep. The rates depend strongly on those levels, so they're rougher than the peak. It's the total over all the ions that a collision gives, but leaves out excitation followed by autoionisation. Orbitals of like energies are listed together. Atoms beyond Ne have that basis uncontracted, and SBKJC core potentials, after Huo and Kim (Chem. Phys. Lett. 319, 576). Ionisation from those cores is left out.", "on_G₀W₀'s_levels": "The same sum, on ωB97X-D3(BJ)'s orbitals in that basis, with their binding energies from PySCF's G₀W₀ (density-fitted, by analytic continuation), and with no level moved. Each estimates a band of the photoelectron spectrum, without spin–orbit coupling, though beyond about 20 eV a real band often breaks up into satellites. Levels that DFT puts deeper than 40 eV only keep DFT's energies, and are marked so. A level's make-up is Löwdin's, in the free atoms' orbitals.", "dipole_and_polarisability": "ωB97M-V without its VV10 term, in PySCF, with all electrons in x2c-TZVPPall and diffuse functions. The polarisability is the electronic part alone, from the dipole in small static fields."}, "checks_against_measurements": ["On 13 measured peak cross sections of main-group molecules (etchants, CO2 and halides of Si, Ga, Ge and Sn), BEB on Hartree–Fock's levels is off by a mean of 1.54 Å² (20.6%), and it misses the limits that were set beforehand (20% in values, 50% in their differences, and 85% of those with the right sign). Its mean signed error is -9.8%, and its largest is 3.71 Å². Its differences between related molecules are 38% off, and 10 of the 11 that are clearly not zero have the right sign. On those 13, BEB on G₀W₀'s levels is off by 22.7%, and misses the limits too. On 7 more (alcohols, oxides of nitrogen and C2H2), which are too few to judge, the two are off by 12.5% and 20.6%, or 16.1% and 19.5% with a rough value for SiMe4.", "The rates, and the cross sections away from the peak, aren't checked.", "On 240 measured photoelectron bands up to 20 eV, of 50 small closed-shell molecules with no metal (matched in order), G₀W₀ is off by a mean of 0.24 eV (1.6%) and at most 1.0 eV, which passes the limit of 3% that was set beforehand. On 58 measured first bands of closed shells, many with heavy atoms, G₀W₀ is off by a mean of 0.15 eV (1.3%) and at most 0.5 eV, which passes the limit of 3% that was set beforehand. Radicals' aren't checked.", "On 16 measured polarisabilities (of hydrides, halides, three metallocenes and OsO4), ωB97M-V is off by a mean of 0.31 Å³ (3.6%), which passes the limit of 6% that was set beforehand, as do its trends. It had no case like this one, so this counts as unchecked."], "vertical_ionisation_energy_eV": {"ωB97M-V": 9.42, "PBE0-D3(BJ)": 9.17, "r²SCAN-D4": 9.0, "B2GP-PLYP-D3(BJ)": 9.35, "CCSD(T)": 9.5}, "Hartree–Fock_orbitals_[binding_eV,kinetic_eV,electrons]": [[10.2, 26.6, 2, "moved to the ionisation energy"], [10.7, 22.4, 2], [11.7, 13.9, 2], [13.4, 27.4, 4], [13.9, 30.7, 4], [15.3, 24.6, 4], [16.4, 23.3, 4], [17.5, 14.8, 2], [22.6, 32.3, 4], [27.6, 33.9, 4], [305.3, 436.0, 8]], "BEB_cross_section_Å²": {"10 eV": 0.0973, "12 eV": 0.66, "15 eV": 2.28, "20 eV": 6.03, "30 eV": 11.3, "50 eV": 15.3, "70 eV": 15.9, "100 eV": 15.1, "200 eV": 11.7, "500 eV": 6.66, "1000 eV": 4.0}, "its_peak": {"eV": 68, "Å²": 15.9}, "BEB_rate_coefficient_for_Maxwellian_electrons_m³_per_s": {"kT = 2 eV": {"value": 3.9e-16, "with_the_methods'_highest_and_lowest_ionisation_energies": [3.8e-16, 4.5e-16]}, "kT = 3 eV": {"value": 3.2e-15, "with_the_methods'_highest_and_lowest_ionisation_energies": [3.2e-15, 3.5e-15]}, "kT = 5 eV": {"value": 2.1e-14, "with_the_methods'_highest_and_lowest_ionisation_energies": [2.1e-14, 2.2e-14]}, "kT = 10 eV": {"value": 1.1e-13, "with_the_methods'_highest_and_lowest_ionisation_energies": [1.1e-13, 1.2e-13]}}, "on_G₀W₀'s_levels": {"G₀W₀_levels_[binding_eV,kinetic_eV,electrons,make-up]": [[9.7, 27.3, 2, "65% C 2p"], [10.3, 23.1, 2, "43% C 2p, 33% H 1s"], [11.2, 14.8, 2, "62% H 1s, 31% Sn 5p"], [12.7, 27.9, 4, "51% C 2p, 46% H 1s"], [13.1, 31.1, 4, "72% C 2p, 23% H 1s"], [14.4, 25.3, 4, "60% C 2p, 32% H 1s"], [15.4, 23.6, 4, "64% C 2p, 30% H 1s"], [16.2, 15.2, 2, "35% C 2p, 32% Sn 5s"], [20.2, 32.8, 4, "38% C 2s, 36% H 1s"], [24.0, 34.6, 4, "60% C 2s, 29% H 1s"], [279.4, 435.5, 8, "99% C 1s", "DFT's"]], "BEB_cross_section_Å²": {"10 eV": 0.0405, "12 eV": 0.73, "15 eV": 2.74, "20 eV": 6.99, "30 eV": 12.8, "50 eV": 16.8, "70 eV": 17.4, "100 eV": 16.5, "200 eV": 12.6, "500 eV": 7.16, "1000 eV": 4.28}, "its_peak": {"eV": 66, "Å²": 17.4}, "BEB_rate_coefficient_for_Maxwellian_electrons_m³_per_s": {"kT = 2 eV": 4.4e-16, "kT = 3 eV": 3.7e-15, "kT = 5 eV": 2.5e-14, "kT = 10 eV": 1.3e-13}, "agreement": "Its first level, at 9.73 eV, is 3% above ωB97M-V's vertical ionisation energy without its spin–orbit shift. Its peak is 10% above that on Hartree–Fock's levels, and its rate at kT = 3 eV is 16% above theirs."}, "in_ωB97M-V": {"dipole_moment_D": 0.84, "mean_polarisability_Å³": 13.8}, "atoms_in_ωB97X-D3(BJ)_Å": "Sn 0.000 0.000 0.000; H -1.352 0.043 -1.051; H -0.343 0.956 1.380; C 1.710 -2.100 1.421; C 0.416 -2.008 0.607; H 1.933 -3.136 1.727; H 2.577 -1.737 0.843; H 1.656 -1.491 2.338; H -0.441 -2.387 1.187; H 0.479 -2.632 -0.299; C 2.149 -0.174 -2.168; C 1.723 0.747 -1.022; H 1.350 -0.280 -2.921; H 2.388 -1.188 -1.805; H 3.044 0.204 -2.692; H 2.536 0.855 -0.285; H 1.503 1.761 -1.393", "run_times": ["ωB97X-D3(BJ) relaxations of a neutral species, with its vibrations, and its single points in four functionals and with spin–orbit coupling, and its ions at that structure, its Hartree–Fock orbitals and its dipole in small fields, in PySCF (17 atoms): 400 s on 8 vCPUs (Intel Xeon).", "ωB97X-D3(BJ) single points of a neutral and its cation, with the neutral's Hartree–Fock orbitals and G0W0 levels, in PySCF (17 atoms): 89 s on 4 vCPUs (Intel Xeon)."]}